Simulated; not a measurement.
{"formula": "Cs3Ge2I4Cl3", "space_group": "Imm2", "property": "Bader charges", "method": {"name": "r²SCAN+rVV10, with Bader's analysis of the density", "program": "our DFT code", "known_error": "In our tests on over 100 crystals, our DFT code's and VASP's mean charges of an element differed by 0.01 e in the median, and by about 0.3 e at most, in perchlorates, where our DFT code's match a calculation with all the electrons."}, "notes": ["Sites are numbered by element in the order of the structure's list, and are given only where an element's atoms differ by 0.05 e or more.", "A Bader charge is not an oxidation state: in a salt it's usually smaller, and in an alloy it also counts how the atoms share the space.", "Our own script averages the atoms' charges, and gives any maximum of the density on a bond between two like atoms of a non-metal or metalloid to those atoms.", "The values leave out spin–orbit coupling."], "caution": "The crystal's structure or ground state is in some doubt; see the notes after the results.", "values": {"mean_charges_e": {"Cs": 0.84, "Ge": 0.96, "I": -0.59, "Cl": -0.69}, "charges_of_unlike_sites_e": {"I1": -0.67, "I2": -0.51}, "mean_basin_volumes_Å3": {"Cs": 39.6, "Ge": 17.5, "I": 50.5, "Cl": 32.4}}, "structure": {"cell": {"a": 5.314, "b": 29.639, "c": 5.853}, "sites": [["Cs", "2a", 0, 0, 0], ["Cs", "4d", 0, 0.1791, 0.0632], ["Ge", "4d", 0, 0.4097, 0.0595], ["I", "4d", 0, 0.3079, 0.0644], ["I", "4d", 0, 0.4112, 0.5763], ["Cl", "2b", 0, 0.5, 0.0686], ["Cl", "4d", 0, 0.0902, 0.5685]], "relaxed_in": "r²SCAN+rVV10", "starting_structure": "a calculated one from the Alexandria database"}, "ground_state": {"method": "r²SCAN+rVV10", "program": "our DFT code", "energy_above_hull_meV_per_atom": 44, "magnetic_order": "none"}, "notes_on_the_results": {"notes": ["The remaining notes are on the crystal's structure and ground state.", "At its size, the gap in r²SCAN+rVV10 is typically 20 to 40% too narrow, by our tests, and can be under half the real one."]}, "run_times": {"this_property": ["Our DFT code, r²SCAN+rVV10 single point with Bader charges (12 atoms, 96 k-points): 1.8 min on 4 vCPUs (Intel Xeon)."]}}